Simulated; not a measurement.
{"material": "amorphous Nb₁O₁.₈₂N₀.₄₅ on GaN", "family": "amorphous insulators on GaN and silicon carbide", "design": {"channel": "GaN", "host": "Nb", "guest": null, "share": 0.2, "nitrogen": 0.2}, "what": "one periodic stack of amorphous Nb₁O₁.₈₂N₀.₄₅ and GaN(0001), with two interfaces", "formula": "Ga120Nb33H18N137O66", "method": "Quenched from the melt with the learned potential PET-MAD, and partly relaxed in r²SCAN with the channel's inner planes held. The barriers use this stack's line-up, HSE06 edges for the channel, and dielectric-dependent PBE0 edges for the vibrating glass. The channel is two mirrored halves, whose backs are capped with hydrogen and face each other across a gap.", "check_against_measurements": {"summary": "Barriers for holes were compared with 18 photoemission values from three groups, mostly of simple oxides on GaN. A change of insulator within one group's values was 0.63 eV off, against 1.03 eV for predicting no change, but among the metal oxides alone it was hardly better than predicting no change. Barriers for electrons failed the same check (1.6 eV off, no better than no change), and oxynitrides, the interface's own dipole and the other properties are unchecked.", "properties": {"barrier for holes": {"bar": "missed, with an error in a change of 0.63 eV, where 0.5 was allowed and predicting no change gives 1.03", "least_change_taken_as_resolved": "0.65 eV"}}, "failed": {"barrier for electrons": "an error in a change of 1.63 eV, against a bar of 0.50 and 1.60 for predicting no change"}}, "known_limit": "Against 12 measured cases on GaN and SiC, ten of this method's conduction edges were within about 0.8 eV, as often high as low. MgO's was about 3 eV too low, and that of an oxide of Al and Ti 1.5 eV too high. So a change in the barrier for electrons between insulators was no better than predicting none.", "caveats": ["By our own rule, a cell is partly crystallised if its cations' strongest Bragg peak is over half a perfect crystal's. Glassy ones have 0.15 to 0.4 of it, and some lie between.", "The hybrid's gaps of these glasses can miss those of real films by about 2 eV either way. Silica's is 9.9 eV against a measured 8.9 (Afanas'ev and Stesmans, 2000), and MgO's barriers on GaN are 2.3 eV for holes and 0.1 for electrons, against a measured 1.2 and 2.8 (Supardan and colleagues, 2019)."], "quench_ps": 13.8, "partly_crystallised": false, "strongest_bragg_peak_of_the_cations": 0.264, "barriers_ev": {"electrons": 0.532, "holes": 0.055}, "r2scan_gap_at_one_k_point_ev": 2.055, "largest_force_left_ev_angstrom": 0.081, "structure_from_learned_potential": {"lattice_angstrom": [[9.567, 5.524, 0.0], [-9.567, 5.524, 0.0], [0.0, 0.0, 49.787]], "sites_fractional": [["Ga", 0.0001, 0.4994, 0.5607], ["Ga", 0.1646, 0.8336, 0.5644], ["Ga", 0.9999, 0.001, 0.5642], ["Ga", 0.1611, 0.3306, 0.5638], ["Ga", 0.3323, 0.6659, 0.563], ["Ga", 0.3298, 0.1675, 0.5644], ["Ga", 0.4982, 0.4979, 0.5633], ["Ga", 0.6659, 0.8337, 0.5642], ["Ga", 0.4984, 0.9993, 0.5612], ["Ga", 0.6627, 0.3314, 0.5629], ["Ga", 0.8323, 0.6695, 0.5648], ["Ga", 0.8319, 0.1719, 0.5635], ["N", 0.1683, 0.6706, 0.5508], ["N", 0.3295, 0.0002, 0.5514], ["N", 0.164, 0.1656, 0.5505], ["N", 0.3296, 0.4968, 0.551], ["N", 0.4997, 0.8323, 0.5502], ["N", 0.4971, 0.332, 0.5502], ["N", 0.6661, 0.6666, 0.5509], ["N", 0.8323, 0.002, 0.5523], ["N", 0.665, 0.1678, 0.5496], ["N", 0.8305, 0.5014, 0.5517], ["N", 0.9987, 0.8336, 0.5509], ["N", 0.9983, 0.3315, 0.5491], ["Ga", 0.1677, 0.6681, 0.5113], ["Ga", 0.3322, 0.0003, 0.5117], ["Ga", 0.1664, 0.1666, 0.5116], ["Ga", 0.3326, 0.499, 0.5116], ["Ga", 0.5004, 0.8329, 0.5112], ["Ga", 0.4993, 0.3329, 0.5113], ["Ga", 0.6669, 0.6667, 0.5117], ["Ga", 0.8334, 0.0004, 0.5121], ["Ga", 0.6671, 0.1673, 0.5109], ["Ga", 0.8324, 0.5005, 0.5116], ["Ga", 0.9999, 0.8335, 0.5117], ["Ga", 0.0, 0.3323, 0.5107], ["N", 0.0, 0.5, 0.4985], ["N", 0.1667, 0.8333, 0.4985], ["N", 0.0, 0.0, 0.4985], ["N", 0.1667, 0.3333, 0.4985], ["N", 0.3333, 0.6667, 0.4985], ["N", 0.3333, 0.1667, 0.4985], ["N", 0.5, 0.5, 0.4985], ["N", 0.6667, 0.8333, 0.4985], ["N", 0.5, 0.0, 0.4985], ["N", 0.6667, 0.3333, 0.4985], ["N", 0.8333, 0.6667, 0.4985], ["N", 0.8333, 0.1667, 0.4985], ["Ga", 0.0, 0.5, 0.4592], ["Ga", 0.1667, 0.8333, 0.4592], ["Ga", 0.0, 0.0, 0.4592], ["Ga", 0.1667, 0.3333, 0.4592], ["Ga", 0.3333, 0.6667, 0.4592], ["Ga", 0.3333, 0.1667, 0.4592], ["Ga", 0.5, 0.5, 0.4592], ["Ga", 0.6667, 0.8333, 0.4592], ["Ga", 0.5, 0.0, 0.4592], ["Ga", 0.6667, 0.3333, 0.4592], ["Ga", 0.8333, 0.6667, 0.4592], ["Ga", 0.8333, 0.1667, 0.4592], ["N", 0.1667, 0.6667, 0.4464], ["N", 0.3333, 1.0, 0.4464], ["N", 0.1667, 0.1667, 0.4464], ["N", 0.3333, 0.5, 0.4464], ["N", 0.5, 0.8333, 0.4464], ["N", 0.5, 0.3333, 0.4464], ["N", 0.6667, 0.6667, 0.4464], ["N", 0.8333, 1.0, 0.4464], ["N", 0.6667, 0.1667, 0.4464], ["N", 0.8333, 0.5, 0.4464], ["N", 0.0, 0.8333, 0.4464], ["N", 1.0, 0.3333, 0.4464], ["Ga", 0.1667, 0.6667, 0.4071], ["Ga", 0.3333, 1.0, 0.4071], ["Ga", 0.1667, 0.1667, 0.4071], ["Ga", 0.3333, 0.5, 0.4071], ["Ga", 0.5, 0.8333, 0.4071], ["Ga", 0.5, 0.3333, 0.4071], ["Ga", 0.6667, 0.6667, 0.4071], ["Ga", 0.8333, 1.0, 0.4071], ["Ga", 0.6667, 0.1667, 0.4071], ["Ga", 0.8333, 0.5, 0.4071], ["Ga", 0.0, 0.8333, 0.4071], ["Ga", 1.0, 0.3333, 0.4071], ["N", 0.0, 0.5, 0.3942], ["N", 0.1667, 0.8333, 0.3942], ["N", 0.0, 0.0, 0.3942], ["N", 0.1667, 0.3333, 0.3942], ["N", 0.3333, 0.6667, 0.3942], ["N", 0.3333, 0.1667, 0.3942], ["N", 0.5, 0.5, 0.3942], ["N", 0.6667, 0.8333, 0.3942], ["N", 0.5, 0.0, 0.3942], ["N", 0.6667, 0.3333, 0.3942], ["N", 0.8333, 0.6667, 0.3942], ["N", 0.8333, 0.1667, 0.3942], ["Ga", 0.0, 0.5, 0.3549], ["Ga", 0.1667, 0.8333, 0.3549], ["Ga", 0.0, 0.0, 0.3549], ["Ga", 0.1667, 0.3333, 0.3549], ["Ga", 0.3333, 0.6667, 0.3549], ["Ga", 0.3333, 0.1667, 0.3549], ["Ga", 0.5, 0.5, 0.3549], ["Ga", 0.6667, 0.8333, 0.3549], ["Ga", 0.5, 0.0, 0.3549], ["Ga", 0.6667, 0.3333, 0.3549], ["Ga", 0.8333, 0.6667, 0.3549], ["Ga", 0.8333, 0.1667, 0.3549], ["N", 0.1667, 0.6667, 0.342], ["N", 0.3333, 1.0, 0.342], ["N", 0.1667, 0.1667, 0.342], ["N", 0.3333, 0.5, 0.342], ["N", 0.5, 0.8333, 0.342], ["N", 0.5, 0.3333, 0.342], ["N", 0.6667, 0.6667, 0.342], ["N", 0.8333, 1.0, 0.342], ["N", 0.6667, 0.1667, 0.342], ["N", 0.8333, 0.5, 0.342], ["N", 0.0, 0.8333, 0.342], ["N", 1.0, 0.3333, 0.342], ["H", 0.3333, 1.0, 0.3215], ["H", 0.1667, 0.1667, 0.3215], ["H", 0.3333, 0.5, 0.3215], ["H", 0.5, 0.8333, 0.3215], ["H", 0.6667, 0.6667, 0.3215], ["H", 0.6667, 0.1667, 0.3215], ["H", 0.8333, 0.5, 0.3215], ["H", 0.0, 0.8333, 0.3215], ["H", 1.0, 0.3333, 0.3215], ["Ga", 0.9995, 0.5031, 0.0029], ["Ga", 0.1703, 0.8348, 0.0007], ["Ga", 0.0024, 0.0056, 0.9979], ["Ga", 0.1649, 0.3365, 0.9989], ["Ga", 0.336, 0.6707, 0.9995], ["Ga", 0.3343, 0.173, 0.0024], ["Ga", 0.5057, 0.5025, 0.997], ["Ga", 0.6673, 0.8362, 0.9997], ["Ga", 0.5051, 0.0058, 0.0011], ["Ga", 0.6698, 0.3351, 0.001], ["Ga", 0.8373, 0.6716, 0.001], ["Ga", 0.8359, 0.1706, 0.0011], ["N", 0.1697, 0.6695, 0.0137], ["N", 0.3353, 0.0032, 0.0133], ["N", 0.165, 0.1707, 0.0126], ["N", 0.3371, 0.5015, 0.0104], ["N", 0.5009, 0.8358, 0.0129], ["N", 0.5036, 0.3384, 0.0128], ["N", 0.6676, 0.6702, 0.012], ["N", 0.8356, 0.0015, 0.0124], ["N", 0.6712, 0.1712, 0.0139], ["N", 0.8339, 0.5039, 0.0141], ["N", 0.0047, 0.8404, 0.0116], ["N", 0.0009, 0.3368, 0.0135], ["Ga", 0.1678, 0.6675, 0.0526], ["Ga", 0.3337, 0.0001, 0.0524], ["Ga", 0.1655, 0.1669, 0.052], ["Ga", 0.3343, 0.5, 0.0511], ["Ga", 0.5001, 0.8334, 0.0521], ["Ga", 0.501, 0.3349, 0.0521], ["Ga", 0.6661, 0.6668, 0.0516], ["Ga", 0.8338, 0.9997, 0.0518], ["Ga", 0.6675, 0.1674, 0.0527], ["Ga", 0.8332, 0.5004, 0.0528], ["Ga", 0.0009, 0.8349, 0.0518], ["Ga", 0.0003, 0.3334, 0.0525], ["N", 0.0, 0.5, 0.065], ["N", 0.1667, 0.8333, 0.065], ["N", 0.0, 0.0, 0.065], ["N", 0.1667, 0.3333, 0.065], ["N", 0.3333, 0.6667, 0.065], ["N", 0.3333, 0.1667, 0.065], ["N", 0.5, 0.5, 0.065], ["N", 0.6667, 0.8333, 0.065], ["N", 0.5, 0.0, 0.065], ["N", 0.6667, 0.3333, 0.065], ["N", 0.8333, 0.6667, 0.065], ["N", 0.8333, 0.1667, 0.065], ["Ga", 0.0, 0.5, 0.1043], ["Ga", 0.1667, 0.8333, 0.1043], ["Ga", 0.0, 0.0, 0.1043], ["Ga", 0.1667, 0.3333, 0.1043], ["Ga", 0.3333, 0.6667, 0.1043], ["Ga", 0.3333, 0.1667, 0.1043], ["Ga", 0.5, 0.5, 0.1043], ["Ga", 0.6667, 0.8333, 0.1043], ["Ga", 0.5, 0.0, 0.1043], ["Ga", 0.6667, 0.3333, 0.1043], ["Ga", 0.8333, 0.6667, 0.1043], ["Ga", 0.8333, 0.1667, 0.1043], ["N", 0.1667, 0.6667, 0.1172], ["N", 0.3333, 1.0, 0.1172], ["N", 0.1667, 0.1667, 0.1172], ["N", 0.3333, 0.5, 0.1172], ["N", 0.5, 0.8333, 0.1172], ["N", 0.5, 0.3333, 0.1172], ["N", 0.6667, 0.6667, 0.1172], ["N", 0.8333, 1.0, 0.1172], ["N", 0.6667, 0.1667, 0.1172], ["N", 0.8333, 0.5, 0.1172], ["N", 0.0, 0.8333, 0.1172], ["N", 1.0, 0.3333, 0.1172], ["Ga", 0.1667, 0.6667, 0.1565], ["Ga", 0.3333, 1.0, 0.1565], ["Ga", 0.1667, 0.1667, 0.1565], ["Ga", 0.3333, 0.5, 0.1565], ["Ga", 0.5, 0.8333, 0.1565], ["Ga", 0.5, 0.3333, 0.1565], ["Ga", 0.6667, 0.6667, 0.1565], ["Ga", 0.8333, 1.0, 0.1565], ["Ga", 0.6667, 0.1667, 0.1565], ["Ga", 0.8333, 0.5, 0.1565], ["Ga", 0.0, 0.8333, 0.1565], ["Ga", 1.0, 0.3333, 0.1565], ["N", 0.0, 0.5, 0.1694], ["N", 0.1667, 0.8333, 0.1694], ["N", 0.0, 0.0, 0.1694], ["N", 0.1667, 0.3333, 0.1694], ["N", 0.3333, 0.6667, 0.1694], ["N", 0.3333, 0.1667, 0.1694], ["N", 0.5, 0.5, 0.1694], ["N", 0.6667, 0.8333, 0.1694], ["N", 0.5, 0.0, 0.1694], ["N", 0.6667, 0.3333, 0.1694], ["N", 0.8333, 0.6667, 0.1694], ["N", 0.8333, 0.1667, 0.1694], ["Ga", 0.0, 0.5, 0.2087], ["Ga", 0.1667, 0.8333, 0.2087], ["Ga", 0.0, 0.0, 0.2087], ["Ga", 0.1667, 0.3333, 0.2087], ["Ga", 0.3333, 0.6667, 0.2087], ["Ga", 0.3333, 0.1667, 0.2087], ["Ga", 0.5, 0.5, 0.2087], ["Ga", 0.6667, 0.8333, 0.2087], ["Ga", 0.5, 0.0, 0.2087], ["Ga", 0.6667, 0.3333, 0.2087], ["Ga", 0.8333, 0.6667, 0.2087], ["Ga", 0.8333, 0.1667, 0.2087], ["N", 0.1667, 0.6667, 0.2215], ["N", 0.3333, 1.0, 0.2215], ["N", 0.1667, 0.1667, 0.2215], ["N", 0.3333, 0.5, 0.2215], ["N", 0.5, 0.8333, 0.2215], ["N", 0.5, 0.3333, 0.2215], ["N", 0.6667, 0.6667, 0.2215], ["N", 0.8333, 1.0, 0.2215], ["N", 0.6667, 0.1667, 0.2215], ["N", 0.8333, 0.5, 0.2215], ["N", 0.0, 0.8333, 0.2215], ["N", 1.0, 0.3333, 0.2215], ["H", 0.3333, 1.0, 0.242], ["H", 0.1667, 0.1667, 0.242], ["H", 0.3333, 0.5, 0.242], ["H", 0.5, 0.8333, 0.242], ["H", 0.6667, 0.6667, 0.242], ["H", 0.6667, 0.1667, 0.242], ["H", 0.8333, 0.5, 0.242], ["H", 0.0, 0.8333, 0.242], ["H", 1.0, 0.3333, 0.242], ["Nb", 0.6331, 0.136, 0.6227], ["O", 0.5931, 0.5914, 0.7086], ["O", 0.8557, 0.8147, 0.7063], ["O", 0.7993, 0.9645, 0.7408], ["Nb", 0.706, 0.5095, 0.9458], ["O", 0.9341, 0.4961, 0.6424], ["O", 0.3351, 0.7839, 0.886], ["Nb", 0.0774, 0.8646, 0.8405], ["Nb", 0.6916, 0.7494, 0.7309], ["O", 0.9748, 0.9505, 0.8312], ["O", 0.3265, 0.1646, 0.9654], ["O", 0.0245, 0.691, 0.8247], ["O", 0.8586, 0.7068, 0.6022], ["O", 0.5687, 0.6928, 0.7633], ["O", 0.5994, 0.8272, 0.8716], ["N", 0.7762, 0.5182, 0.9089], ["Nb", 0.0126, 0.9372, 0.6869], ["O", 0.8007, 0.1125, 0.6964], ["O", 0.3862, 0.7964, 0.7866], ["O", 0.654, 0.8532, 0.9626], ["O", 0.0824, 0.7102, 0.9157], ["O", 0.0207, 0.4822, 0.5962], ["O", 0.113, 0.0159, 0.6484], ["N", 0.3189, 0.1942, 0.6023], ["O", 0.9382, 0.6314, 0.7157], ["O", 0.2417, 0.9643, 0.8627], ["Nb", 0.4657, 0.46, 0.6828], ["O", 0.0966, 0.3234, 0.846], ["Nb", 0.8895, 0.0545, 0.8148], ["O", 0.7611, 0.3985, 0.6883], ["O", 0.0925, 0.7092, 0.7695], ["O", 0.1212, 0.2952, 0.6004], ["O", 0.1321, 0.5021, 0.9184], ["Nb", 0.648, 0.0232, 0.7219], ["Nb", 0.3335, 0.9004, 0.699], ["O", 0.2995, 0.4645, 0.6934], ["Nb", 0.9332, 0.5629, 0.6769], ["O", 0.8063, 0.708, 0.7556], ["Nb", 0.5026, 0.659, 0.6174], ["O", 0.835, 0.0877, 0.854], ["O", 0.5418, 0.946, 0.9131], ["Nb", 0.6558, 0.9974, 0.9434], ["N", 0.5087, 0.5006, 0.6021], ["Nb", 0.9816, 0.115, 0.7465], ["N", 0.8143, 0.4333, 0.7625], ["N", 0.8113, 0.0748, 0.9151], ["O", 0.0093, 0.5299, 0.9658], ["Nb", 0.2018, 0.7471, 0.8018], ["O", 0.5773, 0.8291, 0.7169], ["O", 0.8056, 0.2458, 0.6472], ["Nb", 0.5398, 0.772, 0.7939], ["Nb", 0.0085, 0.8355, 0.6224], ["Nb", 0.0003, 0.4008, 0.8317], ["N", 0.3616, 0.0577, 0.914], ["Nb", 0.9438, 0.601, 0.8905], ["O", 0.3375, 0.7797, 0.6722], ["Nb", 0.9921, 0.1687, 0.9407], ["O", 0.0951, 0.2464, 0.9069], ["O", 0.5133, 0.0114, 0.5979], ["N", 0.5252, 0.0711, 0.6998], ["N", 0.5209, 0.0378, 0.9632], ["O", 0.0029, 0.1996, 0.6439], ["Nb", 0.7039, 0.0179, 0.8813], ["O", 0.3588, 0.6629, 0.5998], ["Nb", 0.39, 0.9731, 0.8844], ["Nb", 0.5754, 0.2537, 0.6819], ["O", 0.1451, 0.8299, 0.6027], ["Nb", 0.1297, 0.4063, 0.8857], ["O", 0.2187, 0.9179, 0.8105], ["O", 0.1689, 0.481, 0.6409], ["O", 0.9563, 0.75, 0.8704], ["O", 0.4643, 0.6243, 0.6544], ["N", 0.3143, 0.5217, 0.8758], ["Nb", 0.9153, 0.6208, 0.7519], ["O", 0.1111, 0.5265, 0.8068], ["N", 0.0857, 0.5489, 0.6881], ["O", 0.5449, 0.5044, 0.9601], ["O", 0.3297, 0.8299, 0.7299], ["O", 0.0596, 0.0837, 0.711], ["N", 0.6586, 0.1143, 0.754], ["O", 0.1979, 0.8385, 0.9625], ["O", 0.5762, 0.0825, 0.8695], ["O", 0.6292, 0.3092, 0.6004], ["O", 0.1721, 0.9198, 0.6964], ["Nb", 0.1541, 0.6381, 0.944], ["O", 0.6558, 0.8111, 0.6015], ["Nb", 0.9822, 0.3656, 0.6247], ["O", 0.819, 0.2051, 0.5999], ["N", 0.4475, 0.2969, 0.6978], ["Nb", 0.4904, 0.3347, 0.6219], ["O", 0.3156, 0.6737, 0.9623], ["O", 0.9735, 0.7481, 0.6593], ["N", 0.5194, 0.1843, 0.6454], ["O", 0.4893, 0.6659, 0.8252], ["O", 0.0191, 0.9978, 0.6019], ["Nb", 0.1696, 0.1838, 0.6253], ["Nb", 0.2504, 0.5769, 0.6722], ["O", 0.8394, 0.6635, 0.9639], ["O", 0.6942, 0.3589, 0.964], ["N", 0.9905, 0.4668, 0.8685], ["Nb", 0.821, 0.0773, 0.6602], ["O", 0.5857, 0.452, 0.6545], ["O", 0.8309, 0.1575, 0.9635], ["O", 0.3205, 0.3124, 0.6468], ["N", 0.9619, 0.2714, 0.7468], ["O", 0.0008, 0.0298, 0.9598], ["N", 0.0063, 0.1006, 0.7836], ["N", 0.7144, 0.933, 0.8023], ["O", 0.8647, 0.936, 0.6619], ["Nb", 0.406, 0.6975, 0.8592], ["O", 0.2959, 0.7349, 0.836], ["Nb", 0.8201, 0.27, 0.7687], ["Nb", 0.3492, 0.0245, 0.9502], ["O", 0.6459, 0.9879, 0.6426], ["O", 0.8664, 0.2469, 0.8086], ["O", 0.1149, 0.3153, 0.9628]]}, "structure_after_r2scan": {"lattice_angstrom": [[9.567, 5.524, 0.0], [-9.567, 5.524, 0.0], [0.0, 0.0, 49.787]], "sites_fractional": [["Ga", 0.0004, 0.498, 0.5617], ["Ga", 0.1658, 0.8329, 0.5645], ["Ga", 0.0007, 0.0002, 0.5646], ["Ga", 0.1614, 0.3298, 0.5644], ["Ga", 0.3336, 0.6644, 0.5633], ["Ga", 0.3304, 0.1674, 0.5646], ["Ga", 0.4999, 0.4974, 0.5636], ["Ga", 0.6665, 0.8327, 0.5641], ["Ga", 0.4991, 0.9981, 0.5612], ["Ga", 0.6636, 0.3305, 0.5628], ["Ga", 0.8332, 0.6691, 0.5649], ["Ga", 0.8322, 0.1708, 0.5637], ["N", 0.1686, 0.6688, 0.5512], ["N", 0.3304, 0.9999, 0.5514], ["N", 0.1642, 0.1653, 0.5507], ["N", 0.3304, 0.4954, 0.5511], ["N", 0.5, 0.831, 0.5502], ["N", 0.4979, 0.3314, 0.5502], ["N", 0.6676, 0.6664, 0.5508], ["N", 0.8334, 0.0014, 0.5523], ["N", 0.6658, 0.1669, 0.5495], ["N", 0.8319, 0.501, 0.5518], ["N", 0.0001, 0.8335, 0.551], ["N", 0.9989, 0.3311, 0.5495], ["Ga", 0.1676, 0.6678, 0.5116], ["Ga", 0.3324, 0.0004, 0.5118], ["Ga", 0.1664, 0.1667, 0.5118], ["Ga", 0.3326, 0.4987, 0.5118], ["Ga", 0.5003, 0.8327, 0.5113], ["Ga", 0.4993, 0.333, 0.5114], ["Ga", 0.667, 0.6666, 0.5118], ["Ga", 0.8336, 0.0004, 0.5122], ["Ga", 0.6672, 0.1672, 0.511], ["Ga", 0.8327, 0.5006, 0.5118], ["Ga", 1.0, 0.8335, 0.5119], ["Ga", 0.0002, 0.3324, 0.511], ["N", 0.0, 0.5, 0.4985], ["N", 0.1667, 0.8333, 0.4985], ["N", 0.0, 0.0, 0.4985], ["N", 0.1667, 0.3333, 0.4985], ["N", 0.3333, 0.6667, 0.4985], ["N", 0.3333, 0.1667, 0.4985], ["N", 0.5, 0.5, 0.4985], ["N", 0.6667, 0.8333, 0.4985], ["N", 0.5, 0.0, 0.4985], ["N", 0.6667, 0.3333, 0.4985], ["N", 0.8333, 0.6667, 0.4985], ["N", 0.8333, 0.1667, 0.4985], ["Ga", 0.0, 0.5, 0.4592], ["Ga", 0.1667, 0.8333, 0.4592], ["Ga", 0.0, 0.0, 0.4592], ["Ga", 0.1667, 0.3333, 0.4592], ["Ga", 0.3333, 0.6667, 0.4592], ["Ga", 0.3333, 0.1667, 0.4592], ["Ga", 0.5, 0.5, 0.4592], ["Ga", 0.6667, 0.8333, 0.4592], ["Ga", 0.5, 0.0, 0.4592], ["Ga", 0.6667, 0.3333, 0.4592], ["Ga", 0.8333, 0.6667, 0.4592], ["Ga", 0.8333, 0.1667, 0.4592], ["N", 0.1667, 0.6667, 0.4464], ["N", 0.3333, 1.0, 0.4464], ["N", 0.1667, 0.1667, 0.4464], ["N", 0.3333, 0.5, 0.4464], ["N", 0.5, 0.8333, 0.4464], ["N", 0.5, 0.3333, 0.4464], ["N", 0.6667, 0.6667, 0.4464], ["N", 0.8333, 1.0, 0.4464], ["N", 0.6667, 0.1667, 0.4464], ["N", 0.8333, 0.5, 0.4464], ["N", 0.0, 0.8333, 0.4464], ["N", 1.0, 0.3333, 0.4464], ["Ga", 0.1667, 0.6667, 0.4071], ["Ga", 0.3333, 1.0, 0.4071], ["Ga", 0.1667, 0.1667, 0.4071], ["Ga", 0.3333, 0.5, 0.4071], ["Ga", 0.5, 0.8333, 0.4071], ["Ga", 0.5, 0.3333, 0.4071], ["Ga", 0.6667, 0.6667, 0.4071], ["Ga", 0.8333, 1.0, 0.4071], ["Ga", 0.6667, 0.1667, 0.4071], ["Ga", 0.8333, 0.5, 0.4071], ["Ga", 0.0, 0.8333, 0.4071], ["Ga", 1.0, 0.3333, 0.4071], ["N", 0.0, 0.5, 0.3942], ["N", 0.1667, 0.8333, 0.3942], ["N", 0.0, 0.0, 0.3942], ["N", 0.1667, 0.3333, 0.3942], ["N", 0.3333, 0.6667, 0.3942], ["N", 0.3333, 0.1667, 0.3942], ["N", 0.5, 0.5, 0.3942], ["N", 0.6667, 0.8333, 0.3942], ["N", 0.5, 0.0, 0.3942], ["N", 0.6667, 0.3333, 0.3942], ["N", 0.8333, 0.6667, 0.3942], ["N", 0.8333, 0.1667, 0.3942], ["Ga", 0.0, 0.5, 0.3549], ["Ga", 0.1667, 0.8333, 0.3549], ["Ga", 0.0, 0.0, 0.3549], ["Ga", 0.1667, 0.3333, 0.3549], ["Ga", 0.3333, 0.6667, 0.3549], ["Ga", 0.3333, 0.1667, 0.3549], ["Ga", 0.5, 0.5, 0.3549], ["Ga", 0.6667, 0.8333, 0.3549], ["Ga", 0.5, 0.0, 0.3549], ["Ga", 0.6667, 0.3333, 0.3549], ["Ga", 0.8333, 0.6667, 0.3549], ["Ga", 0.8333, 0.1667, 0.3549], ["N", 0.1667, 0.6667, 0.342], ["N", 0.3333, 1.0, 0.342], ["N", 0.1667, 0.1667, 0.342], ["N", 0.3333, 0.5, 0.342], ["N", 0.5, 0.8333, 0.342], ["N", 0.5, 0.3333, 0.342], ["N", 0.6667, 0.6667, 0.342], ["N", 0.8333, 1.0, 0.342], ["N", 0.6667, 0.1667, 0.342], ["N", 0.8333, 0.5, 0.342], ["N", 0.0, 0.8333, 0.342], ["N", 1.0, 0.3333, 0.342], ["H", 0.3333, 1.0, 0.3215], ["H", 0.1667, 0.1667, 0.3215], ["H", 0.3333, 0.5, 0.3215], ["H", 0.5, 0.8333, 0.3215], ["H", 0.6667, 0.6667, 0.3215], ["H", 0.6667, 0.1667, 0.3215], ["H", 0.8333, 0.5, 0.3215], ["H", 0.0, 0.8333, 0.3215], ["H", 1.0, 0.3333, 0.3215], ["Ga", 0.9983, 0.5008, 0.0025], ["Ga", 0.1688, 0.8311, 0.0008], ["Ga", 0.0005, 0.0026, 0.9981], ["Ga", 0.1624, 0.3333, 0.9985], ["Ga", 0.3333, 0.6673, 0.9983], ["Ga", 0.3329, 0.1698, 0.0014], ["Ga", 0.505, 0.5, 0.9965], ["Ga", 0.6658, 0.8332, 0.9999], ["Ga", 0.5038, 0.0035, 0.0007], ["Ga", 0.6687, 0.333, 0.0013], ["Ga", 0.8355, 0.6685, 0.0007], ["Ga", 0.8335, 0.1674, 0.0006], ["N", 0.1687, 0.6662, 0.0137], ["N", 0.334, 0.001, 0.0133], ["N", 0.1643, 0.1685, 0.0124], ["N", 0.3356, 0.499, 0.01], ["N", 0.4983, 0.8323, 0.0126], ["N", 0.5015, 0.3354, 0.0127], ["N", 0.6665, 0.6673, 0.0121], ["N", 0.8342, 0.9994, 0.0126], ["N", 0.6697, 0.1685, 0.0139], ["N", 0.8333, 0.5021, 0.0142], ["N", 0.0032, 0.8375, 0.0117], ["N", 0.9988, 0.3339, 0.0133], ["Ga", 0.1678, 0.667, 0.0525], ["Ga", 0.3337, 0.0001, 0.0523], ["Ga", 0.1656, 0.1668, 0.0517], ["Ga", 0.3341, 0.4998, 0.0507], ["Ga", 0.4994, 0.8328, 0.0518], ["Ga", 0.5004, 0.3344, 0.0519], ["Ga", 0.6659, 0.6663, 0.0516], ["Ga", 0.8336, 0.9997, 0.0518], ["Ga", 0.6673, 0.167, 0.0526], ["Ga", 0.8332, 0.5003, 0.0528], ["Ga", 0.0005, 0.8345, 0.0517], ["Ga", 0.9999, 0.333, 0.0523], ["N", 0.0, 0.5, 0.065], ["N", 0.1667, 0.8333, 0.065], ["N", 0.0, 0.0, 0.065], ["N", 0.1667, 0.3333, 0.065], ["N", 0.3333, 0.6667, 0.065], ["N", 0.3333, 0.1667, 0.065], ["N", 0.5, 0.5, 0.065], ["N", 0.6667, 0.8333, 0.065], ["N", 0.5, 0.0, 0.065], ["N", 0.6667, 0.3333, 0.065], ["N", 0.8333, 0.6667, 0.065], ["N", 0.8333, 0.1667, 0.065], ["Ga", 0.0, 0.5, 0.1043], ["Ga", 0.1667, 0.8333, 0.1043], ["Ga", 0.0, 0.0, 0.1043], ["Ga", 0.1667, 0.3333, 0.1043], ["Ga", 0.3333, 0.6667, 0.1043], ["Ga", 0.3333, 0.1667, 0.1043], ["Ga", 0.5, 0.5, 0.1043], ["Ga", 0.6667, 0.8333, 0.1043], ["Ga", 0.5, 0.0, 0.1043], ["Ga", 0.6667, 0.3333, 0.1043], ["Ga", 0.8333, 0.6667, 0.1043], ["Ga", 0.8333, 0.1667, 0.1043], ["N", 0.1667, 0.6667, 0.1172], ["N", 0.3333, 1.0, 0.1172], ["N", 0.1667, 0.1667, 0.1172], ["N", 0.3333, 0.5, 0.1172], ["N", 0.5, 0.8333, 0.1172], ["N", 0.5, 0.3333, 0.1172], ["N", 0.6667, 0.6667, 0.1172], ["N", 0.8333, 1.0, 0.1172], ["N", 0.6667, 0.1667, 0.1172], ["N", 0.8333, 0.5, 0.1172], ["N", 0.0, 0.8333, 0.1172], ["N", 1.0, 0.3333, 0.1172], ["Ga", 0.1667, 0.6667, 0.1565], ["Ga", 0.3333, 1.0, 0.1565], ["Ga", 0.1667, 0.1667, 0.1565], ["Ga", 0.3333, 0.5, 0.1565], ["Ga", 0.5, 0.8333, 0.1565], ["Ga", 0.5, 0.3333, 0.1565], ["Ga", 0.6667, 0.6667, 0.1565], ["Ga", 0.8333, 1.0, 0.1565], ["Ga", 0.6667, 0.1667, 0.1565], ["Ga", 0.8333, 0.5, 0.1565], ["Ga", 0.0, 0.8333, 0.1565], ["Ga", 1.0, 0.3333, 0.1565], ["N", 0.0, 0.5, 0.1694], ["N", 0.1667, 0.8333, 0.1694], ["N", 0.0, 0.0, 0.1694], ["N", 0.1667, 0.3333, 0.1694], ["N", 0.3333, 0.6667, 0.1694], ["N", 0.3333, 0.1667, 0.1694], ["N", 0.5, 0.5, 0.1694], ["N", 0.6667, 0.8333, 0.1694], ["N", 0.5, 0.0, 0.1694], ["N", 0.6667, 0.3333, 0.1694], ["N", 0.8333, 0.6667, 0.1694], ["N", 0.8333, 0.1667, 0.1694], ["Ga", 0.0, 0.5, 0.2087], ["Ga", 0.1667, 0.8333, 0.2087], ["Ga", 0.0, 0.0, 0.2087], ["Ga", 0.1667, 0.3333, 0.2087], ["Ga", 0.3333, 0.6667, 0.2087], ["Ga", 0.3333, 0.1667, 0.2087], ["Ga", 0.5, 0.5, 0.2087], ["Ga", 0.6667, 0.8333, 0.2087], ["Ga", 0.5, 0.0, 0.2087], ["Ga", 0.6667, 0.3333, 0.2087], ["Ga", 0.8333, 0.6667, 0.2087], ["Ga", 0.8333, 0.1667, 0.2087], ["N", 0.1667, 0.6667, 0.2215], ["N", 0.3333, 1.0, 0.2215], ["N", 0.1667, 0.1667, 0.2215], ["N", 0.3333, 0.5, 0.2215], ["N", 0.5, 0.8333, 0.2215], ["N", 0.5, 0.3333, 0.2215], ["N", 0.6667, 0.6667, 0.2215], ["N", 0.8333, 1.0, 0.2215], ["N", 0.6667, 0.1667, 0.2215], ["N", 0.8333, 0.5, 0.2215], ["N", 0.0, 0.8333, 0.2215], ["N", 1.0, 0.3333, 0.2215], ["H", 0.3333, 1.0, 0.242], ["H", 0.1667, 0.1667, 0.242], ["H", 0.3333, 0.5, 0.242], ["H", 0.5, 0.8333, 0.242], ["H", 0.6667, 0.6667, 0.242], ["H", 0.6667, 0.1667, 0.242], ["H", 0.8333, 0.5, 0.242], ["H", 0.0, 0.8333, 0.242], ["H", 1.0, 0.3333, 0.242], ["Nb", 0.6366, 0.1288, 0.6225], ["O", 0.6088, 0.5781, 0.7082], ["O", 0.8719, 0.8079, 0.7081], ["O", 0.7893, 0.9508, 0.7426], ["Nb", 0.7059, 0.501, 0.9458], ["O", 0.9454, 0.4923, 0.6449], ["O", 0.3203, 0.7526, 0.8875], ["Nb", 0.0672, 0.8278, 0.8393], ["Nb", 0.6962, 0.7357, 0.7311], ["O", 0.9623, 0.9137, 0.8303], ["O", 0.3228, 0.1538, 0.9646], ["O", 0.0216, 0.6585, 0.822], ["O", 0.8631, 0.7066, 0.6021], ["O", 0.5708, 0.6674, 0.7627], ["O", 0.5895, 0.797, 0.8722], ["N", 0.7825, 0.4999, 0.9101], ["Nb", 0.0194, 0.9373, 0.6882], ["O", 0.7872, 0.0954, 0.6978], ["O", 0.3901, 0.7728, 0.7855], ["O", 0.6519, 0.8426, 0.9629], ["O", 0.0805, 0.7133, 0.9179], ["O", 0.0156, 0.4769, 0.5972], ["O", 0.1181, 0.0147, 0.6486], ["N", 0.3197, 0.193, 0.6024], ["O", 0.9303, 0.6047, 0.7176], ["O", 0.2291, 0.9321, 0.8616], ["Nb", 0.4685, 0.4561, 0.6831], ["O", 0.0805, 0.2951, 0.8453], ["Nb", 0.882, 0.0237, 0.8158], ["O", 0.7666, 0.3996, 0.6875], ["O", 0.1036, 0.6899, 0.7675], ["O", 0.1235, 0.2963, 0.6011], ["O", 0.0803, 0.4843, 0.9138], ["Nb", 0.6219, 0.9961, 0.7231], ["Nb", 0.3505, 0.9102, 0.6958], ["O", 0.3121, 0.4768, 0.6945], ["Nb", 0.9427, 0.5722, 0.6778], ["O", 0.8226, 0.7057, 0.7575], ["Nb", 0.5064, 0.6563, 0.6171], ["O", 0.8246, 0.0591, 0.8542], ["O", 0.5348, 0.918, 0.9133], ["Nb", 0.6478, 0.9821, 0.9431], ["N", 0.5149, 0.4998, 0.6022], ["Nb", 0.9709, 0.1028, 0.7472], ["N", 0.8102, 0.4209, 0.7669], ["N", 0.8034, 0.0614, 0.915], ["O", 0.0063, 0.5237, 0.9656], ["Nb", 0.2057, 0.7254, 0.8002], ["O", 0.592, 0.8067, 0.7142], ["O", 0.8075, 0.2416, 0.6477], ["Nb", 0.5363, 0.74, 0.7938], ["Nb", 0.0124, 0.8364, 0.6222], ["Nb", 0.9978, 0.3855, 0.8293], ["N", 0.3497, 0.0275, 0.9131], ["Nb", 0.9527, 0.5732, 0.8928], ["O", 0.3619, 0.7951, 0.6693], ["Nb", 0.9839, 0.1583, 0.9412], ["O", 0.0869, 0.234, 0.908], ["O", 0.5154, 0.0067, 0.5976], ["N", 0.5337, 0.0757, 0.6961], ["N", 0.5155, 0.0268, 0.9628], ["O", 0.0052, 0.1963, 0.6448], ["Nb", 0.692, 0.9905, 0.8812], ["O", 0.3597, 0.6573, 0.5999], ["Nb", 0.3745, 0.939, 0.8834], ["Nb", 0.5833, 0.2609, 0.6801], ["O", 0.1497, 0.832, 0.6027], ["Nb", 0.1107, 0.3777, 0.8832], ["O", 0.2125, 0.8908, 0.8096], ["O", 0.1704, 0.4785, 0.6431], ["O", 0.96, 0.7098, 0.8692], ["O", 0.4715, 0.6214, 0.6542], ["N", 0.2953, 0.4971, 0.876], ["Nb", 0.9163, 0.606, 0.7537], ["O", 0.1295, 0.5132, 0.8064], ["N", 0.1118, 0.5845, 0.6875], ["O", 0.5441, 0.4977, 0.96], ["O", 0.4015, 0.862, 0.7265], ["O", 0.0598, 0.0808, 0.7124], ["N", 0.6416, 0.0938, 0.7542], ["O", 0.1973, 0.8291, 0.9635], ["O", 0.5624, 0.0484, 0.8689], ["O", 0.6319, 0.3072, 0.5999], ["O", 0.1823, 0.9199, 0.6966], ["Nb", 0.1454, 0.6238, 0.9422], ["O", 0.6578, 0.8105, 0.6011], ["Nb", 0.9868, 0.3625, 0.6259], ["O", 0.8193, 0.2, 0.6001], ["N", 0.4474, 0.2914, 0.6971], ["Nb", 0.4931, 0.3269, 0.6217], ["O", 0.3065, 0.6586, 0.9612], ["O", 0.9751, 0.7482, 0.6593], ["N", 0.5202, 0.1797, 0.6438], ["O", 0.4773, 0.6324, 0.8254], ["O", 0.0198, 0.9968, 0.6022], ["Nb", 0.1715, 0.1839, 0.6265], ["Nb", 0.2681, 0.5893, 0.6721], ["O", 0.8387, 0.6558, 0.9638], ["O", 0.694, 0.3524, 0.9645], ["N", 0.9794, 0.4445, 0.8651], ["Nb", 0.8197, 0.0736, 0.6622], ["O", 0.5876, 0.443, 0.6546], ["O", 0.8233, 0.1481, 0.9632], ["O", 0.321, 0.3115, 0.6474], ["N", 0.9498, 0.2582, 0.7482], ["O", 0.9956, 0.021, 0.9602], ["N", 0.9947, 0.085, 0.7846], ["N", 0.7053, 0.9016, 0.803], ["O", 0.8707, 0.9368, 0.6642], ["Nb", 0.4012, 0.673, 0.8585], ["O", 0.308, 0.734, 0.8363], ["Nb", 0.8048, 0.2496, 0.7698], ["Nb", 0.3423, 0.0106, 0.9498], ["O", 0.6491, 0.9839, 0.6431], ["O", 0.8551, 0.2294, 0.8082], ["O", 0.1085, 0.3091, 0.9626]]}, "definitions": "The barrier for holes is the channel's valence edge less the insulator's, and that for electrons is the insulator's conduction edge less the channel's. By our own rule, the glass's valence edge passes over one filled level for every 20 anions, which in oxides usually puts it 0.2 to 0.7 eV under the highest, and with nitrogen can put it further. Its conduction edge passes over up to as many empty levels that are spread over fewer than ten atoms.", "run_times": ["r²SCAN and HSE06 on the channel's crystal (4 atoms): 11 s on 16 vCPUs (Intel Xeon).", "melt, quench and vibrations of the glass with PET-MAD, 6 runs (101 atoms): 862 to 1,415 s each on 4 vCPUs (AMD EPYC, Intel Xeon).", "r²SCAN relaxation of the glass in the DFT code, 6 runs (101 atoms): 266 to 658 s each on 16 vCPUs (AMD EPYC).", "levels of the glass in the DFT code, once with HSE06 and twice with dielectric-dependent PBE0, 6 runs (101 atoms): 251 to 495 s each on 16 vCPUs (AMD EPYC, Intel Xeon).", "melt and quench of the insulator on the channel with PET-MAD, 10 runs (284 atoms): 994 to 1,661 s each on 16 vCPUs (AMD EPYC, Intel Xeon).", "r²SCAN relaxation of the stack in the DFT code, 10 runs (374 atoms): 409 to 1,223 s each on 16 vCPUs (AMD EPYC, Intel Xeon)."]}